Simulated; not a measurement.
{"material": "amorphous SiO₂/largely crystalline HfO₂ with an oxide layer of 75% Ca and 25% In", "family": "dipole layers between amorphous silica and largely crystalline hafnia", "design": {"dopant": "In", "codopant": "Ca", "share": 75}, "added_cations_1e14_per_cm2": {"Ca": 5.44, "In": 1.81}, "method": "Learned potentials made this structure. NEP89 quenched the two films, and PET-MAD relaxed them, and then, with every mass set to 25 u, melted the middle of the stack at 5000 K, held it at 3200 K for 4.5 ps, cooled it to 1400 K in 9 ps and then to 100 K, and relaxed it. r²SCAN at 500 eV (PAW, Γ point, dipole correction) then relaxed it for up to 12 steps, towards 0.12 eV/Å. Atoms tagged 0 stayed where the potentials put them, and those tagged 2 moved as one body. The undoped stacks' and crystalline oxides' values were calculated beforehand in the DFT code, with the same PAW files. A threshold shift is the vacuum step of a blank, which is the same stack with a layer of HfO₂, less this stack's.", "check_against_measurements": "This method missed its check: for six elements, differences between mean shifts were 0.32 V off, where 0.25 was allowed and predicting no change gives 0.44. That supports a large change's direction, and not its size. The other quantities are unchecked. No measured shift was compared for Ca. No measured shift was compared for In.", "limits": "There is no silicon channel, gate metal or fixed charge, and the layer was put at the interface by hand. The potentials have no explicit long-range electrostatics. PET-MAD's energies favour large dipoles more than r²SCAN's do, so it probably exaggerates differences between layers. The slab's free faces can set its gap. The melt's height is fixed by an assumed volume for each oxide, which the added thickness mostly repeats.", "note": "This is one small glass. Its step scatters from glass to glass by 0.6 to 1.2 V, depending on the layer, so only the mean of many is a prediction. A state's shares are as the DFT code divides it among the atoms, and another division would give other shares.", "zero_of_the_shifts": "The blank only adds HfO₂ to HfO₂, which should shift nothing, yet its vacuum step lies 0.26 ± 0.05 V from that of the stack with no layer, for an unknown cause. So the zero of these shifts is unsure by about that much, and those from the blank were mostly more negative than the measured ones.", "threshold_shift_of_all_cells_V": {"mean": -0.703, "standard_error": 0.071, "cells": 127, "mean_from_the_stack_with_no_layer": -0.442}, "r2SCAN": {"vacuum_step_hafnia_less_silica_eV": -1.969, "slab_gap_eV": 3.463, "highest_filled_state_shares": {"O": 0.95, "Si": 0.04, "Hf": 0.0, "Ca": 0.01, "In": 0.0}, "lowest_empty_state_shares": {"O": 0.53, "Si": 0.01, "Hf": 0.18, "Ca": 0.02, "In": 0.26}, "threshold_shift_V": 0.692, "largest_force_left_eV_per_angstrom": 0.107, "dopants": {"Ca": {"effective_coordination_number": 4.68, "oxygen_bond_angstrom": 2.323, "share_of_its_oxygens_on_Si": 0.57, "share_of_its_oxygens_on_Hf": 0.65}, "In": {"effective_coordination_number": 4.91, "oxygen_bond_angstrom": 2.134, "share_of_its_oxygens_on_Si": 0.0, "share_of_its_oxygens_on_Hf": 1.0}}, "Si_O_Si_bridges": 43, "oxygens_on_one_Si": 11, "O_O_bonds": 0}, "structure_from_the_learned_potentials": {"cell_angstrom": [10.5, 10.5, 29.0], "elements": "O O O O O O Si O Si Si Si O O O O O Si Si Si O O O O O O Si Si Si O O O Si O O O O Si O O O O Si O O O O Si Si O O Si Si O O Si O O O O O Si Si Si Si O O O Si O O O Si O O Hf O O Hf Hf Hf O O O Hf O O O O Hf O O O Hf O O Hf O O O O Hf O Hf O O Hf O O O O O O Hf Hf Hf O Hf Hf O O O Hf Hf O Hf O O O Hf O Hf O O O O O O O O Hf Hf O O Hf O Ca Ca O Ca O O Ca Ca O O O O O In Ca In", "tags": "01000110010010111010110110011101111010000110111101110000110000011010101022221112112112212212212122211122122221112211111112221112121121212122221111111111111111111", "positions_angstrom": [[2.609, 7.785, 8.377], [4.206, 5.768, 11.218], [5.663, 5.964, 8.594], [4.306, 8.141, 6.429], [8.296, 1.01, 6.266], [7.586, 0.856, 16.232], [6.282, 10.078, 12.26], [8.242, 5.737, 7.589], [5.286, 4.387, 8.528], [0.946, 1.029, 12.35], [10.488, 8.053, 6.543], [6.395, 3.799, 7.519], [3.652, 3.37, 12.005], [2.153, 3.563, 5.809], [5.375, 3.734, 10.006], [1.498, 1.562, 9.377], [2.08, 3.767, 11.867], [8.825, 5.439, 6.103], [1.285, 8.051, 9.41], [3.838, 4.085, 7.866], [3.984, 1.048, 9.687], [2.031, 7.178, 10.684], [0.274, 1.742, 6.099], [6.18, 0.065, 10.692], [8.761, 10.295, 18.084], [6.728, 1.001, 6.596], [0.624, 3.317, 6.343], [2.509, 0.492, 10.067], [7.839, 6.877, 9.851], [4.79, 9.776, 12.972], [6.477, 1.127, 8.224], [5.437, 0.415, 9.299], [9.769, 2.839, 9.867], [6.859, 0.818, 13.125], [6.132, 4.471, 12.456], [6.797, 8.0, 7.613], [0.281, 4.054, 9.437], [1.538, 8.068, 6.025], [9.853, 0.628, 8.293], [2.889, 5.972, 6.354], [6.051, 10.086, 6.172], [2.884, 6.499, 11.815], [10.262, 0.706, 11.142], [4.785, 4.361, 5.449], [7.194, 8.759, 12.395], [1.64, 4.024, 10.339], [4.055, 8.641, 13.924], [10.406, 1.361, 9.615], [9.567, 6.902, 5.805], [10.063, 5.438, 9.76], [8.606, 10.134, 16.413], [9.305, 6.631, 10.567], [9.976, 4.324, 5.773], [4.895, 9.647, 8.494], [7.15, 6.618, 8.406], [6.222, 2.207, 5.612], [0.084, 7.953, 13.761], [10.259, 7.965, 10.526], [7.487, 4.775, 5.34], [0.604, 3.731, 7.897], [3.409, 4.463, 6.332], [5.507, 8.925, 7.175], [6.265, 3.812, 5.898], [4.9, 4.31, 11.454], [1.753, 9.608, 9.736], [0.049, 7.833, 8.195], [2.842, 9.251, 14.776], [2.859, 7.511, 6.794], [8.978, 6.251, 12.115], [9.984, 9.557, 6.194], [5.255, 8.24, 14.964], [9.77, 0.587, 6.686], [8.862, 3.646, 21.646], [1.87, 8.897, 21.653], [7.113, 10.311, 22.131], [3.613, 1.251, 23.66], [0.091, 4.973, 19.996], [0.908, 8.919, 15.163], [1.627, 3.502, 19.548], [5.364, 2.398, 23.234], [1.075, 2.688, 12.586], [7.111, 4.925, 20.019], [3.618, 8.942, 23.611], [1.764, 8.806, 19.472], [0.646, 7.199, 16.287], [1.866, 6.175, 21.843], [7.116, 6.502, 23.656], [6.918, 6.101, 15.796], [7.114, 5.06, 22.13], [1.865, 3.647, 21.649], [1.737, 4.629, 17.899], [5.368, 3.644, 21.647], [3.614, 10.31, 22.135], [4.831, 7.325, 18.013], [8.864, 8.895, 21.65], [5.616, 3.6, 19.593], [0.116, 6.501, 23.658], [5.363, 0.923, 21.846], [7.115, 1.252, 23.656], [2.395, 1.889, 18.667], [0.368, 6.156, 17.961], [2.032, 9.802, 17.732], [8.864, 2.398, 23.231], [3.616, 3.693, 23.605], [5.134, 1.805, 18.744], [1.867, 7.646, 23.235], [1.865, 0.925, 21.845], [0.114, 1.253, 23.658], [3.617, 6.5, 23.656], [3.614, 9.816, 19.852], [10.335, 7.721, 19.099], [3.657, 4.566, 19.873], [0.115, 10.312, 22.134], [3.615, 5.06, 22.13], [8.798, 8.88, 19.558], [6.37, 3.188, 15.219], [3.693, 0.569, 17.902], [7.783, 4.341, 16.22], [7.876, 2.911, 17.73], [7.082, 10.14, 20.017], [5.315, 4.437, 17.792], [5.366, 7.647, 23.232], [1.865, 2.398, 23.233], [0.114, 8.943, 23.609], [6.354, 7.749, 16.656], [2.253, 7.0, 18.817], [10.371, 2.524, 19.317], [8.865, 0.922, 21.843], [3.631, 5.692, 17.951], [5.363, 8.895, 21.647], [7.018, 1.086, 18.397], [7.337, 7.889, 18.596], [5.366, 6.172, 21.841], [7.289, 2.339, 19.975], [7.112, 8.944, 23.606], [8.911, 4.258, 14.653], [7.115, 3.695, 23.608], [9.158, 5.096, 17.701], [0.112, 3.694, 23.605], [0.115, 5.062, 22.131], [8.866, 7.647, 23.234], [8.866, 6.174, 21.844], [0.154, 10.05, 20.0], [8.795, 3.786, 19.427], [3.489, 7.432, 13.0], [5.723, 0.483, 15.098], [0.384, 0.858, 18.021], [7.948, 8.768, 15.928], [9.487, 9.179, 12.285], [3.517, 5.267, 16.019], [2.378, 0.648, 11.69], [10.461, 5.782, 13.884], [6.926, 6.6, 13.095], [10.155, 10.292, 16.018], [5.564, 10.007, 17.607], [1.95, 5.283, 12.569], [3.972, 1.534, 16.153], [0.472, 0.121, 13.544], [5.472, 8.736, 19.475], [7.554, 2.938, 13.282], [4.506, 3.527, 15.962]]}, "structure_after_r2SCAN": {"cell_angstrom": [10.5, 10.5, 29.0], "elements": "O O O O O O Si O Si Si Si O O O O O Si Si Si O O O O O O Si Si Si O O O Si O O O O Si O O O O Si O O O O Si Si O O Si Si O O Si O O O O O Si Si Si Si O O O Si O O O Si O O Hf O O Hf Hf Hf O O O Hf O O O O Hf O O O Hf O O Hf O O O O Hf O Hf O O Hf O O O O O O Hf Hf Hf O Hf Hf O O O Hf Hf O Hf O O O Hf O Hf O O O O O O O O Hf Hf O O Hf O Ca Ca O Ca O O Ca Ca O O O O O In Ca In", "tags": "01000110010010111010110110011101111010000110111101110000110000011010101022221112112112212212212122211122122221112211111112221112121121212122221111111111111111111", "positions_angstrom": [[2.609, 7.785, 8.377], [4.157, 5.87, 11.152], [5.663, 5.964, 8.594], [4.306, 8.141, 6.429], [8.296, 1.01, 6.266], [7.266, 0.894, 15.827], [6.388, 10.202, 12.172], [8.242, 5.737, 7.589], [5.286, 4.387, 8.528], [1.039, 1.164, 12.309], [10.488, 8.053, 6.543], [6.395, 3.799, 7.519], [3.681, 3.502, 12.056], [2.153, 3.563, 5.809], [5.358, 3.764, 10.015], [1.509, 1.591, 9.301], [2.104, 3.887, 11.858], [8.825, 5.439, 6.103], [1.265, 8.086, 9.375], [3.838, 4.085, 7.866], [3.995, 1.095, 9.614], [1.898, 7.12, 10.583], [0.274, 1.742, 6.099], [6.208, 0.046, 10.6], [8.473, 10.487, 17.708], [6.728, 1.001, 6.596], [0.624, 3.317, 6.343], [2.526, 0.538, 10.005], [7.82, 6.879, 9.858], [4.901, 9.924, 12.922], [6.477, 1.127, 8.224], [5.429, 0.429, 9.261], [9.775, 2.878, 9.853], [6.925, 1.054, 12.865], [6.153, 4.665, 12.36], [6.797, 8.0, 7.613], [0.286, 4.105, 9.43], [1.538, 8.068, 6.025], [9.853, 0.628, 8.293], [2.889, 5.972, 6.354], [6.051, 10.086, 6.172], [2.829, 6.61, 11.728], [10.336, 0.802, 11.142], [4.785, 4.361, 5.449], [7.326, 8.925, 12.374], [1.655, 4.063, 10.323], [4.073, 8.758, 13.773], [10.427, 1.404, 9.583], [9.567, 6.902, 5.805], [10.051, 5.474, 9.781], [8.332, 10.221, 16.052], [9.3, 6.697, 10.568], [9.976, 4.324, 5.773], [4.895, 9.647, 8.494], [7.15, 6.618, 8.406], [6.222, 2.207, 5.612], [0.373, 8.146, 13.55], [10.205, 8.057, 10.478], [7.487, 4.775, 5.34], [0.604, 3.731, 7.897], [3.409, 4.463, 6.332], [5.507, 8.925, 7.175], [6.265, 3.812, 5.898], [4.891, 4.444, 11.42], [1.776, 9.635, 9.738], [0.049, 7.833, 8.195], [2.973, 9.434, 14.731], [2.859, 7.511, 6.794], [9.002, 6.354, 12.126], [9.984, 9.557, 6.194], [5.234, 8.022, 14.628], [9.77, 0.587, 6.686], [8.573, 3.95, 21.246], [1.58, 9.201, 21.253], [6.823, 10.614, 21.732], [3.323, 1.555, 23.261], [-0.17, 5.262, 19.614], [0.958, 9.195, 15.016], [1.384, 3.767, 19.169], [5.075, 2.702, 22.834], [1.128, 2.798, 12.579], [6.849, 5.187, 19.618], [3.328, 9.246, 23.212], [1.476, 9.142, 19.06], [0.458, 7.391, 16.017], [1.576, 6.479, 21.444], [6.826, 6.805, 23.256], [6.927, 6.1, 15.428], [6.824, 5.364, 21.73], [1.575, 3.951, 21.249], [1.467, 4.898, 17.513], [5.078, 3.948, 21.248], [3.324, 10.614, 21.735], [4.58, 7.581, 17.616], [8.574, 9.199, 21.25], [5.318, 3.901, 19.195], [-0.174, 6.805, 23.258], [5.073, 1.227, 21.446], [6.825, 1.556, 23.256], [2.102, 2.16, 18.275], [0.086, 6.404, 17.684], [1.71, 10.094, 17.259], [8.574, 2.702, 22.832], [3.326, 3.996, 23.206], [4.858, 2.16, 18.248], [1.577, 7.95, 22.836], [1.575, 1.228, 21.445], [-0.176, 1.556, 23.259], [3.327, 6.803, 23.257], [3.293, 10.136, 19.455], [10.07, 8.009, 18.758], [3.374, 4.872, 19.475], [-0.175, 10.616, 21.734], [3.325, 5.364, 21.73], [8.516, 9.127, 19.195], [6.231, 3.316, 14.894], [3.407, 0.913, 17.409], [7.772, 4.327, 15.848], [7.992, 2.897, 17.315], [6.797, 10.435, 19.62], [5.082, 4.784, 17.403], [5.076, 7.951, 22.832], [1.575, 2.702, 22.834], [-0.176, 9.247, 23.21], [6.247, 7.665, 16.358], [1.993, 7.311, 18.459], [10.148, 2.78, 19.085], [8.575, 1.226, 21.444], [3.329, 5.996, 17.559], [5.073, 9.199, 21.247], [6.724, 1.295, 17.98], [7.05, 8.082, 18.32], [5.076, 6.476, 21.442], [6.971, 2.648, 19.496], [6.822, 9.247, 23.206], [8.991, 4.237, 14.392], [6.825, 3.998, 23.208], [8.892, 5.309, 17.371], [-0.178, 3.998, 23.205], [-0.175, 5.366, 21.731], [8.576, 7.951, 22.835], [8.576, 6.478, 21.444], [-0.133, 10.36, 19.599], [8.546, 4.004, 19.054], [3.373, 7.726, 12.744], [5.453, 1.077, 14.608], [0.004, 1.198, 17.616], [7.761, 8.775, 15.694], [9.582, 9.298, 12.223], [3.29, 5.61, 15.611], [2.446, 0.766, 11.624], [10.527, 6.018, 13.9], [6.901, 6.782, 13.039], [9.874, 10.376, 15.666], [5.223, 10.342, 17.284], [1.958, 5.397, 12.544], [3.657, 1.956, 15.729], [0.638, 0.292, 13.545], [5.152, 9.045, 19.042], [7.705, 3.133, 12.848], [4.371, 3.92, 15.531]]}, "run_times": ["melt and quench of 2 cells with the learned potential PET-MAD, 64 runs (161 atoms): 2,178 to 7,550 s each on 4 vCPUs (AMD EPYC, Intel Xeon).", "r²SCAN relaxation, 127 runs (161 atoms): 115 to 838 s each on 16 vCPUs (AMD EPYC, Intel Xeon).", "HSE06 single point, 4 runs (161 atoms): 594 to 730 s each on 16 vCPUs (AMD EPYC)."]}